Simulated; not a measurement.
{"formula": "CuGaOS", "space_group": "P2_1/c", "property": "point defect", "of": {"defect": "Cu vacancy"}, "method": {"name": "DD-RSH-CAM supercell at one k-point, with the atoms held where r²SCAN left them after a search in PBEsol, and corrected for its size", "program": "VASP 6.6.1, with our DFT code for the band gap and the permittivities, and pydefect 0.10.1 for the correction"}, "notes": ["Those differ slightly, which adds to the error of any difference between the runs, and can by itself fail a check.", "The remaining notes are on the crystal's structure and ground state.", "r²SCAN puts Cu's and Ag's filled d levels too high, so such a compound's gap is typically 0.6 to 1.1 eV too narrow, and can close."], "caution": "Some of these results are doubtful; see the notes after them.", "values": {"stable_charges": null, "transition_levels": null}, "structure": {"cell": {"a": 8.685, "b": 5.255, "c": 5.884, "beta": 86.36}, "sites": [["Cu", "4e", 0.0231, 0.2452, 0.4938], ["Ga", "4e", 0.3911, 0.0846, 0.6725], ["O", "4e", 0.468, 0.1907, 0.3785], ["S", "4e", 0.1461, 0.5139, 0.2384]], "relaxed_in": "r²SCAN", "starting_structure": "a calculated one from the Open Quantum Materials Database"}, "ground_state": {"method": "r²SCAN", "program": "our DFT code", "energy_above_hull_meV_per_atom": 90, "magnetic_order": "none"}, "notes_on_the_results": {"notes": ["Charges from +1 to −1 were calculated, in a supercell of 64 atoms whose images lie 10.5 Å apart. There, at one mean-value k-point, away from Γ, VASP relaxed seven defect structures with PBEsol, and then, with r²SCAN, the best at each charge that the defect held. A relaxation stops, often at its first step in the second functional, once it is predicted to gain under 4 meV more in the first or 8 meV in the second, and that gain is counted. One that runs out of steps may have up to 50 meV left. The size correction (after Kumagai and Oba) uses a static permittivity of 8.4 to 11.0 by axis, from our DFT code's perturbation theory with r²SCAN. That functional gives this crystal a direct gap of only 0.44 eV, so the permittivity is a rough one, from a coarse k-mesh that avoids the points of high symmetry.", "VASP then ran DD-RSH-CAM on two of the defect's structures and on the perfect cell, with the atoms held. Those are the states that were stable in r²SCAN or might become so, and the hybrid hasn't tested any other charge. The valence-band top is the perfect cell's highest level, moved by r²SCAN's step from its k-point to the true top, and the gap of 2.1 eV is DD-RSH-CAM's by our DFT code. DD-RSH-CAM's share of exact exchange falls from 100% at short range to 16% at long range, which is the inverse of the crystal's electronic permittivity, and is half way between at 0.4 Å. In our tests DD-RSH-CAM gives Cu₂O its measured gap, but makes those of CuCl, CuBr and CuI 0.5 to 0.8 eV too wide.", "Its levels in DD-RSH-CAM aren't settled, since at a charge of 0 a carrier has a wide orbital, which in so small a cell gains up to 0.3 eV too much by exchange with itself.", "Counting from the valence-band top, the study from r²SCAN's energies, in HSE06's gap of 1.3 eV, has (0/−1) shallow, about 0.13 eV from the valence-band top by a hydrogen-like model.", "These further numbers aren't settled. By DD-RSH-CAM's own states, at 0 and −1, (0/−1) lies 0.57 eV above the valence-band top. The energy of so spread a hole depends on the cell. At its one k-point, the perfect crystal's highest filled level lies 0.06 eV below the valence-band top, and the hole gains up to 0.29 eV by exchange with itself."], "on_the_method": {"known_error": "This sort of defect wasn't checked systematically, but donors' levels deeper than 0.1 eV were 0.4 eV from measured ones on average, and anion vacancies' 0.2 eV."}}, "run_times": {"this_property": ["Our DFT code, r²SCAN DFPT permittivity and Born charges with their ground state (16 atoms, 150 k-points, further k-points of its own for the field's response): 2.3 min on 16 vCPUs (AMD EPYC).", "Our DFT code, RPA@r²SCAN dielectric matrix at one q-point with its ground state (16 atoms, 2 k-points, 1,118 empty bands, 150 eV screening cutoff): 47 s on 16 vCPUs (Intel Xeon).", "Our DFT code, DD-RSH-CAM single point (16 atoms, 75 k-points): 3.2 min on 16 vCPUs (Intel Xeon).", "Our DFT code, r²SCAN single point (16 atoms, 36 k-points): 6 s on 4 vCPUs (AMD EPYC 9R45).", "Our DFT code, HSE06 single point (16 atoms, 75 k-points): 1.7 min on 16 vCPUs (Intel Xeon).", "Our DFT code, r²SCAN single point with band energies (16 atoms, 80 k-points, bands at 4 k-points): 20 s on 4 vCPUs (Intel Xeon).", "Our DFT code, r²SCAN DFPT permittivity and Born charges with their ground state (16 atoms, 32 k-points): 90 s on 16 vCPUs (AMD EPYC).", "Our DFT code, r²SCAN DFPT Γ-point phonons with their ground state (16 atoms, 32 k-points): 19 min on 16 vCPUs (Intel Xeon).", "pydefect, finite-size charge corrections, 7 runs: 2 to 4 s each on 4 vCPUs, summing to 20 s.", "Its runs, timed or not, include those on the perfect crystal, and the semilocal search for the defect's structures."]}}